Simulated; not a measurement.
{"formula": "BaZnSn", "space_group": "P6_3/mmc", "property": "optical response and colour of a metal", "method": {"name": "r²SCAN", "program": "dft", "known_error": "In our tests on 21 metals, its reflectance near 633 nm missed the measured one by 4 percentage points in the median, but by 19 to 28 in copper, TiN and AuAl₂, and in an earlier test by 38 in VN."}, "notes": ["The spectrum is that of independent particles, without local fields or spin–orbit coupling. The free electrons' damping isn't calculated, but taken as 0.1 eV. The transitions between bands are smeared by 0.1 eV, and their lifetimes, which would smooth peaks and dips, are left out.", "A reflectance is a flat surface's at normal incidence, and the colour is that of its mirror reflection in daylight. They and ε are means over polarisations. The film is free-standing and has that mean ε, and the sunlight is AM1.5G. The sphere is far smaller than the wavelength, and a value for a range is a mean over photon energy. The dip is the lowest clear local minimum from 390 to 750 nm, and its place is only rough.", "The lowest plasmon is taken as the first energy at which ε₁ rises through zero with an ε₂ under 2, or under 5 if that zero is sharp. The strongest peak of energy loss can lie far higher. Over 8 eV ε₁ often grazes zero, so the plasmon can be many eV wide, and another zero could have counted. Its energy hasn't been tested against measurement."], "structure": {"cell": {"a": 4.692, "c": 9.976}, "sites": [["Ba", "2a", 0, 0, 0], ["Zn", "2c", "1/3", "2/3", 0.25], ["Sn", "2d", "1/3", "2/3", 0.75]], "relaxed_in": "r²SCAN", "starting_structure": "a measured one from the Crystallography Open Database"}, "values": {"unscreened_plasma_energy_of_free_electrons_eV": 1.57, "least_unscreened_plasma_energy_over_polarisations_eV": 0.91, "polarisation_of_plasmon_and_onset": "across c", "lowest_plasmon_eV": 10.2, "interband_onset_eV": null, "reflectance_percent": {"450 nm": 39, "550 nm": 37, "633 nm": 50, "650 nm": 51}, "permittivity_at_633_nm": {"ε1": -2.6, "ε2": 14}, "dip_in_reflectance": {"wavelength_nm": 500, "reflectance_percent": 34}, "interband_ε2": {"0.5 eV": 7.7, "0.75 eV": 6.8, "1 eV": 8.7, "1.25 eV": 24, "1.5 eV": 25, "2 eV": 12, "3 eV": 14, "5 eV": 6.9}, "plasmonic_quality_−ε1/ε2_at_633_nm": 0.19, "colour_CIELAB": {"L*": 69, "a*": 11, "b*": 0, "C*": 11}, "sunlight_absorbed_by_an_opaque_piece_percent": 55, "daylight_through_a_10_nm_film_percent": 42, "width_of_hyperbolic_range_eV": 0.0, "absorption_of_a_small_sphere_in_water_um2_per_um3": {"400 to 700 nm": 15, "700 to 1350 nm": 4.0}, "mean_interband_ε2_from_800_to_2500_nm": 14}, "ground_state": {"method": "r²SCAN", "program": "dft", "energy_above_hull_meV_per_atom": 0, "magnetic_order": "none"}, "notes_on_the_results": {"notes": ["The free electrons' plasma energy is 1.57 eV (1.8 across c and 0.9 along c). The plasmon is given for light polarised across c, where the crystal conducts best. That polarisation's ε₁ first rises through zero at 0.32 eV, but with an ε₂ of 23 that is too damped to count as a plasmon. The lowest zero that is sharp, or has little loss, is the plasmon at 10.20 eV.", "Up to 8 eV, the mean ε₂ of the transitions between bands has local peaks of 25 at 1.4 eV and 15 at 3.0 eV. For light polarised across c, the ε₂ of the transitions between bands is already over 1 at 0.3 eV, the lowest energy that is looked at, so no onset is given. A clear window, in which it stays under 1 just above the plasmon, is looked for only where the plasmon lies under 5 eV.", "At 633 nm, by axis, ε is −6.0 + 17i across c and 4.2 + 7.3i along c. Depending on the polarisation, it reflects 59% across c and 31% along c, a contrast of 29 points by the unrounded values.", "Between 0.5 and 5 eV, a small sphere of it in water absorbs with its most prominent peak at 2.16 eV, where its cross-section for each volume is 17 μm² per μm³ and ε is −0.72 + 11i for the polarisation that absorbs most. By 5 eV that cross-section has risen further, to 78. The sphere's plasmon needs ε₁ near −3.5 and a small ε₂.", "From 2.99 eV to 5.11 eV, ε₁ is negative for one polarisation and positive for another, and that is the widest of several such stretches. But to count as hyperbolic it has to be larger in size than ε₂ in both, and no such range is 0.05 eV wide. Within that stretch it comes nearest at 3.92 eV, where ε is −4.8 + 7.9i across c and 5.8 + 9.6i along c."]}, "run_times": {"this_property": ["r²SCAN single point with independent-particle optics (6 atoms, 405 k-points, 62 empty bands): 3.4 min on 4 vCPUs (AMD EPYC)."]}}